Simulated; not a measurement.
{"formula": "Ti6MnTe2", "space_group": "P-62m", "property": "Bader charges", "method": {"name": "r²SCAN, with Bader's analysis of the density", "program": "our DFT code", "known_error": "In our tests on over 100 crystals, our DFT code's and VASP's mean charges of an element differed by 0.01 e in the median, and by about 0.3 e at most, in perchlorates, where our DFT code's match a calculation with all the electrons."}, "notes": ["A Bader charge is not an oxidation state: in a salt it's usually smaller, and in an alloy it also counts how the atoms share the space.", "Our own script averages the atoms' charges, and gives any maximum of the density on a bond between two like atoms of a non-metal or metalloid to those atoms.", "Electrons between the atoms, as in an electride, count as an atom's unless the density has a maximum there.", "The values leave out spin–orbit coupling.", "The remaining notes are on the crystal's structure and ground state.", "r²SCAN can give a metal moments that are too large, or that the real one lacks, and can choose the wrong order."], "structure": {"cell": {"a": 7.212, "c": 3.526}, "sites": [["Ti", "3f", 0.4001, 0, 0], ["Ti", "3g", 0.7618, 0, 0.5], ["Mn", "1a", 0, 0, 0], ["Te", "2d", "1/3", "2/3", 0.5]], "relaxed_in": "r²SCAN", "starting_structure": "a calculated one from the Open Quantum Materials Database"}, "values": {"mean_charges_e": {"Ti": 0.94, "Mn": -2.13, "Te": -1.74}, "mean_basin_volumes_Å3": {"Ti": 13.0, "Mn": 22.6, "Te": 29.1}}, "ground_state": {"method": "r²SCAN", "program": "our DFT code", "energy_above_hull_meV_per_atom": 40, "magnetic_order": "ferromagnetic"}, "run_times": {"this_property": ["Our DFT code, r²SCAN single point with Bader charges (9 atoms, 672 k-points, spin-polarised): 3.0 min on 4 vCPUs (AMD EPYC)."]}}